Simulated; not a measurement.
{"formula": "Zr2Co2Ag", "space_group": "P4/mbm", "property": "magnetic ordering temperature, exchange couplings and magnons", "method": {"name": "r²SCAN linear response, with a classical Monte Carlo", "program": "The DFT code and UppASD 6.0.2"}, "notes": ["These values belong to the calculated collinear order, which may well not be the real one, and another order would have others.", "The spins are turned slightly, with all the electrons free to relax, and the energy is mapped on E = −Σ J e·e over pairs of unit vectors, so a positive J favours parallel spins.", "The Curie–Weiss temperature is much rougher than an ordering temperature, and can have the wrong sign where couplings compete.", "A coupling's neighbours are the number of such pairs that an atom of its first site has, on average.", "The remaining notes are on the crystal's structure and ground state.", "r²SCAN puts the magnetic metals Cr, Fe and Co too low in energy beside many of their compounds, so one that has been made can seem unstable, most of all where that element is among its competing phases.", "r²SCAN can give a metal moments that are too large, or that the real one lacks, and can choose the wrong order."], "caution": "Some of these results are doubtful; see the notes after them.", "values": {"neel_temperature_K": 528, "mean_field_temperature_K": 813, "curie_weiss_temperature_K": 607, "model_keeps_the_order": true, "magnon_bandwidth_meV": 859, "fastest_magnon_speed_km_per_s": 78, "slowest_magnon_speed_km_per_s": 54, "mean_spins_with_what_they_induce_μB": {"Co": 0.85}, "chief_couplings": [{"pair": "Co–Co", "distance_Å": 2.4, "neighbours": 1, "spins": "parallel", "J_meV": 102.7}, {"pair": "Co–Co", "distance_Å": 3.28, "neighbours": 2, "spins": "parallel", "J_meV": 25.1}, {"pair": "Co–Co", "distance_Å": 4.02, "neighbours": 4, "spins": "opposed", "J_meV": -2.1}, {"pair": "Co–Co", "distance_Å": 4.07, "neighbours": 2, "spins": "parallel", "J_meV": -6.7}, {"pair": "Co–Co", "distance_Å": 5.19, "neighbours": 8, "spins": "opposed", "J_meV": -2.6}, {"pair": "Co–Co", "distance_Å": 5.69, "neighbours": 2, "spins": "parallel", "J_meV": 6.8}, {"pair": "Co–Co", "distance_Å": 6.57, "neighbours": 2, "spins": "parallel", "J_meV": 13.0}, {"pair": "Co–Co", "distance_Å": 6.57, "neighbours": 4, "spins": "parallel", "J_meV": 0.2}]}, "structure": {"cell": {"a": 7.129, "c": 3.283}, "sites": [["Zr", "4g", 0.1751, 0.6751, 0], ["Co", "4h", 0.3808, 0.8808, 0.5], ["Ag", "2b", 0, 0, 0.5]], "relaxed_in": "r²SCAN", "starting_structure": "a calculated one from the Alexandria database"}, "ground_state": {"method": "r²SCAN", "program": "dft", "energy_above_hull_meV_per_atom": 94, "magnetic_order": "antiferromagnetic"}, "notes_on_the_results": {"notes": ["In this calculation it is a metal.", "All of one atom's couplings add up to: Co +210 meV. In such a sum each counts as positive where it favours this order. The model fades them out between 12 and 24 Å, and each sum is of the faded ones, though the chief couplings are given whole. In the model, parallel spins lie 27 meV per spin above this order, with the structure held.", "In the model this order is stable against every small turn, so no spiral, canting or other order lies lower.", "Moments this small change their size as they turn, which the model leaves out, so the temperatures may be wrong by a factor of two or more.", "The magnons are from linear spin-wave theory without anisotropy. The higher magnons would be broadened by the electrons' spin flips. The model holds these small moments at a fixed size, so its magnons may be far off.", "The response is on a k-mesh of 500 points, with a smearing of 0.1 eV.", "A metal's distant couplings converge slowly. In our test on 142 metals of up to 16 atoms, by the force theorem, a k-mesh 1.5 times as fine, with the couplings faded out by 36 Å, changed the mean-field temperature by a median 1%. It changed those stiffnesses and magnon speeds that we would give as values by a median 3%, and one in ten by over 14%, and it reversed the order's stability against small turns in 9 of the metals."]}, "run_times": {"this_property": ["r²SCAN single point (10 atoms, 80 k-points, spin-polarised, light settings): 12 s on 4 vCPUs (AMD EPYC).", "r²SCAN single point with exchange couplings (10 atoms, 500 k-points, spin-polarised): 3.1 min on 16 vCPUs (Intel Xeon).", "UppASD, classical Heisenberg Monte Carlo temperature scan with the model's ground state and spin waves (4 spins and 2,794 couplings per cell, supercells of some thousands of spins): 4.1 min on 4 vCPUs (AMD EPYC).", "Together these used 68 vCPU-minutes."]}}